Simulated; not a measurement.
{"formula": "TaCu4Au", "space_group": "F-43m", "property": "Bader charges", "method": {"name": "r²SCAN, with Bader's analysis of the density", "program": "our DFT code", "known_error": "In our tests on over 100 crystals, our DFT code's and VASP's mean charges of an element differed by 0.01 e in the median, and by about 0.3 e at most, in perchlorates, where our DFT code's match a calculation with all the electrons."}, "notes": ["A Bader charge is not an oxidation state: in a salt it's usually smaller, and in an alloy it also counts how the atoms share the space.", "Our own script averages the atoms' charges, and gives any maximum of the density on a bond between two like atoms of a non-metal or metalloid to those atoms.", "The values leave out spin–orbit coupling.", "The remaining notes are on the crystal's structure and ground state.", "The ground state's two gaps alone don't show whether spin–orbit coupling has inverted the bands.", "In an intermetallic compound, boride, carbide or silicide of a transition metal, the gap in r²SCAN can be too wide as well as too narrow."], "structure": {"cell": {"a": 6.8}, "sites": [["Ta", "4a", 0, 0, 0], ["Cu", "16e", 0.6252, 0.6252, 0.6252], ["Au", "4c", 0.25, 0.25, 0.25]], "relaxed_in": "r²SCAN", "starting_structure": "a calculated one from the Alexandria database"}, "values": {"mean_charges_e": {"Ta": 1.45, "Cu": -0.16, "Au": -0.82}, "mean_basin_volumes_Å3": {"Ta": 14.1, "Cu": 11.3, "Au": 19.1}}, "ground_state": {"method": "r²SCAN", "program": "our DFT code", "energy_above_hull_meV_per_atom": 40, "magnetic_order": "none"}, "run_times": {"this_property": ["Our DFT code, r²SCAN single point with Bader charges (6 atoms, 8×8×8 k-mesh): 9 s on 4 vCPUs (AMD EPYC)."]}}